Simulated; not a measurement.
{"material": "LuPdAl", "space_group": "P-62m (189)", "method": "Plane-wave PAW DFT in our DFT code, on a perfect, fully ordered crystal, which may really be disordered, or stable only at another pressure or temperature. The main method, r²SCAN, relaxed it at 0 K within its space group, and searched its primitive cell for a lower electronic or magnetic state. Its Fermi surface is in r²SCAN, PBEsol, LAK (the meta-GGA of Lebeda, Aschebrock and Kümmel), HSE06 and r²SCAN with spin–orbit coupling, all from that structure and any moments, with no further search. Spin–orbit coupling is left out unless it's named. The interpolated bands were cut into sheets at a row of energies, for a thermal mean at 295 K, and Chambers's formula was summed over the electrons' semiclassical orbits on them, without magnetic breakdown. Except in any section on phonons, the scattering isn't calculated. Every state is assumed to have either the same mean free path λ or the same relaxation time, whose size then cancels from the weak-field Hall coefficient. In r²SCAN, PBEsol, LAK, HSE06 and r²SCAN with spin–orbit coupling the sheets are the program's coarser ones, since the run with the usual ones failed. The Hall tensors for assumed scattering in r²SCAN, PBEsol, LAK, HSE06 and r²SCAN with spin–orbit coupling, at 295 K, and any bands' parts of them, come instead from further runs, in which our own code summed the weak-field limit of Chambers's formula over the sheets' triangles, with no orbits. Those sheets were cut at the usual accuracy, though in LAK, HSE06 and r²SCAN with spin–orbit coupling without the program's optional refinement.", "definitions": "The Hall tensor R is that of E = (R B) × J, and is negative for electrons. Its mean is a third of its trace. The Hall density is 1/|eR|, from that mean, and counts the carriers only for a single round pocket. ρλ is the resistivity times an equal path, and its mean is that of the mean conductivity. The Hall mobility is the size of the mean R over the mean resistivity, so in an anisotropic metal it mixes directions. It's left out where the anisotropy is extreme, or puts it above the mobility for every choice of axes. The ballistic conductance is per area of the named plane. x lies along a, y in the plane of a and b, and z at right angles to both.", "tests": "Our tests, as shares of a Hall tensor's largest component (or of 0.5e-10 m³/C, if that is more), for assumed scattering: in the main method, finer meshes and sheets moved about 4,000 metals' tensors at 0 K by a median 0.3%, about one in 100 by over 10%, and the worst by 56%. Our own sum over the triangles stands in for the orbits where the usual sheets failed, where ρλ differs over tenfold between directions, or where the tensors at 0 and 295 K lie very far apart. In PBEsol, VASP with BoltzTraP2 repeated 131 cells of up to 8 atoms within a median 2.5% for equal paths and 5% for equal times, though a tenth were over about 20% off, and the worst 73%. The finer settings moved the mean transverse magnetoresistance at 100 T nm by a median 0.3% of itself and up to 20%, where it's over 0.001%. HSE06's k-mesh is twice as coarse as the others', and neither it nor the phonons' meshes were tested.", "lab_check": "Our Hall coefficients missed their lab check, which was fixed beforehand for equal paths. In 15 nonmagnetic compounds at room temperature, two of them silicides and none an aluminide, the main method's differed from the measured ones by a median 59%, with one sign wrong, and 5 of 14 elements' signs were wrong too. For equal times the compounds' differed by 57%, with no sign wrong. With the phonons' own scattering they differed by 39%, with no sign wrong, in the 14 that gave a value. Most of the measurements are of films or were read off figures, and three doubtful ones were left out. Other studies of three of our worst misses, which we looked for only afterwards, differ from those used by up to tenfold and lie nearer to ours, so these figures may overstate our errors up to twofold.", "series": ["Crystals in P-62m with 3 Al, 3 Lu and 1+2 X in the primitive cell: Hall coefficients", "Crystals in P-62m with 3 Lu, 1+2 Pd and 3 X in the primitive cell: Hall coefficients"], "doubts": ["Some of these results are doubtful; see the notes after them."], "with_the_phonons'_scattering": "Its phonons weren't calculated, so its stability is unchecked too.", "Hall_coefficient_at_295_K_for_assumed_scattering_1e-10_m3_C": {"r²SCAN": {"equal_mean_free_paths": {"field along a": 0.684, "field along c": 0.546, "mean": 0.638}, "equal_relaxation_times": {"field along a": 2.18, "field along c": 1.36, "mean": 1.9}}, "PBEsol": {"equal_mean_free_paths": {"field along a": 0.962, "field along c": 0.943, "mean": 0.956}, "equal_relaxation_times": {"field along a": 2.67, "field along c": 1.98, "mean": 2.44}}, "LAK": {"equal_mean_free_paths": {"field along a": 0.608, "field along c": 0.466, "mean": 0.561}, "equal_relaxation_times": {"field along a": 1.84, "field along c": 1.14, "mean": 1.61}}, "HSE06": {"equal_mean_free_paths": {"field along a": 0.657, "field along c": 0.693, "mean": 0.669}, "equal_relaxation_times": {"field along a": 2.0, "field along c": 1.47, "mean": 1.83}}, "r²SCAN with spin–orbit coupling": {"equal_mean_free_paths": {"field along a": 0.749, "field along c": 0.554, "mean": 0.684}, "equal_relaxation_times": {"field along a": 2.28, "field along c": 1.55, "mean": 2.04}}}, "its_mean_for_equal_paths": {"sign": "All 5 methods with a value have it positive, though they share that assumption.", "range_across_methods_1e-10_m3_C": 0.395, "as_percent_of_their_mean_size": 56.0}, "from_that_mean": {"r²SCAN": {"sign": "as of holes", "Hall_density_1e22_per_cm3": 9.78, "Hall_density_per_atom": 1.85, "Hall_mobility_for_each_nm_of_path_cm2_V_s": 0.515}, "PBEsol": {"sign": "as of holes", "Hall_density_1e22_per_cm3": 6.53, "Hall_density_per_atom": 1.23, "Hall_mobility_for_each_nm_of_path_cm2_V_s": 0.744}, "LAK": {"sign": "as of holes", "Hall_density_1e22_per_cm3": 11.1, "Hall_density_per_atom": 2.1, "Hall_mobility_for_each_nm_of_path_cm2_V_s": 0.464}, "HSE06": {"sign": "as of holes", "Hall_density_1e22_per_cm3": 9.33, "Hall_density_per_atom": 1.76, "Hall_mobility_for_each_nm_of_path_cm2_V_s": 0.543}, "r²SCAN with spin–orbit coupling": {"sign": "as of holes", "Hall_density_1e22_per_cm3": 9.12, "Hall_density_per_atom": 1.72, "Hall_mobility_for_each_nm_of_path_cm2_V_s": 0.549}}, "by_band_in_r²SCAN_for_equal_paths": {"about": "The bands near the Fermi level, upwards in energy, but for those with next to no part. Two that a screw axis sticks together on a face of the zone count as one.", "bands": [{"percent_of_the_conductivity": 5.3, "part_of_the_mean_Hall_coefficient_1e-10_m3_C": 0.908}, {"percent_of_the_conductivity": 24.0, "part_of_the_mean_Hall_coefficient_1e-10_m3_C": 1.07}, {"percent_of_the_conductivity": 27.2, "part_of_the_mean_Hall_coefficient_1e-10_m3_C": -0.071}, {"percent_of_the_conductivity": 21.3, "part_of_the_mean_Hall_coefficient_1e-10_m3_C": -0.245}, {"percent_of_the_conductivity": 16.2, "part_of_the_mean_Hall_coefficient_1e-10_m3_C": -0.024}, {"percent_of_the_conductivity": 6.2, "part_of_the_mean_Hall_coefficient_1e-10_m3_C": -0.999}]}, "magnetoresistance": {"about": "The rise of the resistivity in a field, in % and to no finer than 0.001, for equal paths. It depends only on the field times the path. A mean is over fields and currents along x, y and z. These values have no lab check.", "transverse_mean": {"r²SCAN": {"100 T nm": 2.4, "1000 T nm": 57.0}, "PBEsol": {"100 T nm": 2.4, "1000 T nm": 56.0}, "LAK": {"100 T nm": 2.5, "1000 T nm": 58.0}, "HSE06": {"100 T nm": 2.3, "1000 T nm": 56.0}, "r²SCAN with spin–orbit coupling": {"100 T nm": 2.4, "1000 T nm": 57.0}}, "longitudinal_mean": {"r²SCAN": {"100 T nm": 1.3, "1000 T nm": 25.0}, "PBEsol": {"100 T nm": 1.3, "1000 T nm": 25.0}, "LAK": {"100 T nm": 1.3, "1000 T nm": 26.0}, "HSE06": {"100 T nm": 1.2, "1000 T nm": 25.0}, "r²SCAN with spin–orbit coupling": {"100 T nm": 1.3, "1000 T nm": 25.0}}, "in_r²SCAN_at_100_T_nm": {"field along x": {"current along x": 1.8, "current along y": 4.7, "current along z": 1.6}, "field along y": {"current along x": 4.7, "current along y": 1.9, "current along z": 1.6}, "field along z": {"current along x": 0.91, "current along y": 0.91, "current along z": 0.14}}}, "Fermi_surface": {"r²SCAN": {"rho_lambda_1e-16_ohm_m2": {"along a": 17.7, "along c": 7.74, "mean": 12.4}, "mean_speed_1e5_m_s": 5.68, "ballistic_conductance_1e15_S_m2": {"(0001)": 0.74, "(10-10)": 0.435, "(11-20)": 0.441, "(10-11)": 0.736}}, "PBEsol": {"rho_lambda_1e-16_ohm_m2": {"along a": 18.8, "along c": 7.85, "mean": 12.8}, "mean_speed_1e5_m_s": 5.18, "ballistic_conductance_1e15_S_m2": {"(0001)": 0.73, "(10-10)": 0.413, "(11-20)": 0.418, "(10-11)": 0.717}}, "LAK": {"rho_lambda_1e-16_ohm_m2": {"along a": 17.0, "along c": 7.66, "mean": 12.1}, "mean_speed_1e5_m_s": 5.92, "ballistic_conductance_1e15_S_m2": {"(0001)": 0.75, "(10-10)": 0.452, "(11-20)": 0.458, "(10-11)": 0.75}}, "HSE06": {"rho_lambda_1e-16_ohm_m2": {"along a": 17.6, "along c": 7.71, "mean": 12.3}, "mean_speed_1e5_m_s": 6.58, "ballistic_conductance_1e15_S_m2": {"(0001)": 0.74, "(10-10)": 0.438, "(11-20)": 0.444, "(10-11)": 0.739}}, "r²SCAN with spin–orbit coupling": {"rho_lambda_1e-16_ohm_m2": {"along a": 17.9, "along c": 7.77, "mean": 12.5}, "mean_speed_1e5_m_s": 5.59, "ballistic_conductance_1e15_S_m2": {"(0001)": 0.738, "(10-10)": 0.431, "(11-20)": 0.437, "(10-11)": 0.732}}}, "at_0_K": {"Hall_coefficient_1e-10_m3_C": {"r²SCAN": {"equal_mean_free_paths": {"field along a": 0.653, "field along c": 0.712, "mean": 0.673}, "equal_relaxation_times": {"field along a": 2.16, "field along c": 1.41, "mean": 1.91}}}, "largest_change_of_a_component_with_finer_meshes_and_sheets_in_r²SCAN": {"equal_mean_free_paths": {"1e-10_m3_C": 0.019, "percent_of_the_largest_component": 2.7}, "equal_relaxation_times": {"1e-10_m3_C": 0.053, "percent_of_the_largest_component": 2.4}}}, "copper_calculated_likewise": {"Hall_coefficient_at_295_K_1e-10_m3_C": {"with_the_phonons'_scattering": {"r²SCAN": -0.399, "PBEsol": -0.389, "RPBE": -0.477}, "equal_mean_free_paths": {"r²SCAN": -0.357, "PBEsol": -0.358, "LAK": -0.35, "HSE06": -0.375}, "equal_relaxation_times": {"r²SCAN": -0.452, "PBEsol": -0.453, "LAK": -0.444, "HSE06": -0.472}}, "transverse_magnetoresistance_at_100_T_nm_percent": {"r²SCAN": 0.027, "PBEsol": 0.027, "LAK": 0.027, "HSE06": 0.028}}, "structure_in_r²SCAN": {"conventional_cell": {"lengths_A": [7.094, 7.094, 3.9037], "angles_deg": [90.0, 90.0, 120.0]}, "primitive_vectors_A": [[7.094, 0.0, 0.0], [-3.547, 6.1436, 0.0], [0.0, 0.0, 3.9037]], "fractional_sites": [["Lu", 0.4143, 0.0, 0.0], ["Lu", 0.0, 0.4143, 0.0], ["Lu", 0.5857, 0.5857, 0.0], ["Pd", 0.0, 0.0, 0.0], ["Pd", 0.3333, 0.6667, 0.5], ["Pd", 0.6667, 0.3333, 0.5], ["Al", 0.7576, 0.0, 0.5], ["Al", 0.0, 0.7576, 0.5], ["Al", 0.2424, 0.2424, 0.5]]}, "notes_on_the_results": {"doubts": ["In HSE06 the program warned of a possible lower state, with a gap or unpaired spins, though true metals can get that warning too. None was searched for.", "In r²SCAN its bands' parts of the mean Hall coefficient for equal paths nearly cancel, so unequal scattering could change even its sign.", "In r²SCAN its ρλ differs 2.3-fold between directions, so a polycrystal's Hall coefficient can lie far from this mean."]}, "run_times": ["r²SCAN relaxation of the crystal, with a search for lower electronic states, in our DFT code (9 atoms): 427 s on 32 vCPUs (Intel Xeon).", "r²SCAN Fermi sheets at 295 K, with their orbits in a magnetic field, in our DFT code, in which at least one calculation stopped for want of memory: 125 s on 16 vCPUs (Intel Xeon).", "r²SCAN Fermi sheets at 295 K, with their orbits in a magnetic field, in our DFT code (9 atoms): 147 s on 16 vCPUs (Intel Xeon).", "r²SCAN Fermi sheets at 0 K, with their orbits in a magnetic field, in our DFT code, 2 runs (9 atoms): 41 to 124 s each on 16 vCPUs (AMD EPYC 9755, Intel Xeon).", "PBEsol Fermi sheets at 295 K, with their orbits in a magnetic field, in our DFT code, in which at least one calculation stopped for want of memory: 60 s on 16 vCPUs (AMD EPYC).", "PBEsol Fermi sheets at 295 K, with their orbits in a magnetic field, in our DFT code (9 atoms): 35 s on 16 vCPUs (Intel Xeon).", "LAK Fermi sheets at 295 K, with their orbits in a magnetic field, in our DFT code, in which at least one calculation stopped for want of memory: 139 s on 16 vCPUs (AMD EPYC 9755).", "LAK Fermi sheets at 295 K, with their orbits in a magnetic field, in our DFT code (9 atoms): 118 s on 16 vCPUs (Intel Xeon).", "HSE06 Fermi sheets at 295 K, with their orbits in a magnetic field, in our DFT code, in which at least one calculation stopped for want of memory: 339 s on 16 vCPUs (Intel Xeon).", "HSE06 Fermi sheets at 295 K, with their orbits in a magnetic field, in our DFT code (9 atoms): 139 s on 16 vCPUs (AMD EPYC 9755).", "r²SCAN with spin–orbit coupling Fermi sheets at 295 K, with their orbits in a magnetic field, in our DFT code, in which at least one calculation stopped for want of memory: 338 s on 16 vCPUs (AMD EPYC 9755).", "r²SCAN with spin–orbit coupling Fermi sheets at 295 K, with their orbits in a magnetic field, in our DFT code (9 atoms): 173 s on 16 vCPUs (AMD EPYC 9755).", "r²SCAN Fermi sheets at 295 K, for the sum over their triangles, in our DFT code (9 atoms): 208 s on 16 vCPUs (AMD EPYC 9755).", "PBEsol Fermi sheets at 295 K, for the sum over their triangles, in our DFT code, 2 runs (9 atoms): 52 to 147 s each on 16 vCPUs (AMD EPYC, Intel Xeon).", "LAK Fermi sheets at 295 K, for the sum over their triangles, in our DFT code (9 atoms): 57 s on 16 vCPUs (Intel Xeon).", "HSE06 Fermi sheets at 295 K, for the sum over their triangles, in our DFT code (9 atoms): 113 s on 16 vCPUs (AMD EPYC).", "r²SCAN with spin–orbit coupling Fermi sheets at 295 K, for the sum over their triangles, in our DFT code (9 atoms): 189 s on 16 vCPUs (Intel Xeon)."]}